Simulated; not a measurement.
{"formula": "YRu2Al2B", "space_group": "P4/mmm", "property": "orbital make-up of the electronic states", "method": {"name": "r²SCAN, with Löwdin's projections of the states", "program": "our DFT code", "known_error": "In our tests on 61 crystals, our DFT code and VASP agreed within 0.05 eV on a centre and 1 point on a share nine times in ten, but another choice of orbitals often changes a share by 10 to 60% of itself, and typically moves a centre by 0.1 eV, or by 0.3 for an early metal's d and 0.7 for a metal's p."}, "notes": ["Our DFT code projects the states on free atoms' orbitals, made orthogonal by Löwdin's method, and our own script averages over energy, so counts and shares are approximate.", "A shell's centre is the mean energy of the middle 80% of its filled states, over all its element's atoms, and its marks are the means around their 10% and 90% points. Its count includes its share of the bonds, so a formally empty shell has one too.", "Energies are from the Fermi level, and states are counted down to −12 eV, or −17 for Y 4d, Al 3p and B 2p. A shell may have gaps between its marks, so its centre is a mean and needn't be a level. Weight in a distant band can pull a mark far out, and the centre too.", "Densities of states are of both spins, and are converged to about 5%, except beside narrow peaks and in dips. Those at the Fermi level are averaged over about 0.1 eV, so beside a steep edge they take in its tail.", "The rest of the states lies in shells that aren't named, such as most elements' outer s, or in no orbital, as between the atoms. Most metals' empty p shells aren't projected on, so their neighbours' counts and shares take in part of that weight.", "The d shell of Y is wide enough to take in part of the neighbours' states, so its weight in the filled states and at the Fermi level can be too high."], "values": {"filled_shells": {"Y 4d": {"electrons_per_atom": 2.0, "centre_eV": -2.52, "lower_mark_eV": -6.4, "upper_mark_eV": -0.4}, "Ru 4d": {"electrons_per_atom": 7.4, "centre_eV": -2.85, "lower_mark_eV": -5.5, "upper_mark_eV": -0.9}, "Al 3p": {"electrons_per_atom": 2.1, "centre_eV": -3.08, "lower_mark_eV": -6.5, "upper_mark_eV": -0.8}, "B 2p": {"electrons_per_atom": 2.3, "centre_eV": -3.89, "lower_mark_eV": -6.0, "upper_mark_eV": -1.6}}, "states_at_the_fermi_level_per_eV_per_atom": 0.39, "mean_states_per_eV_per_atom_in_ranges_from_the_fermi_level": {"−1.5 to 0 eV": 0.57, "−0.3 to 0 eV": 0.41, "0 to 0.3 eV": 0.34, "0 to 1.5 eV": 0.39}, "shares_at_the_fermi_level_percent": {"Ru 4d": 38, "Y 4d": 27, "Al 3p": 21, "B 2p": 5, "the rest": 9}, "states_at_the_fermi_level_per_eV_per_atom_of_its_element": {"Y 4d": 0.64, "Ru 4d": 0.45, "Al 3p": 0.25, "B 2p": 0.12}}, "structure": {"cell": {"a": 4.175, "c": 5.44}, "sites": [["Y", "1a", 0, 0, 0], ["Ru", "2e", 0, 0.5, 0.5], ["Al", "2h", 0.5, 0.5, 0.2403], ["B", "1b", 0, 0, 0.5]], "relaxed_in": "r²SCAN", "starting_structure": "a calculated one, made by putting other elements into a structure from the Materials Project or the Crystallography Open Database and relaxing it with the learned potential PET-OMat"}, "ground_state": {"method": "r²SCAN", "program": "our DFT code", "energy_above_hull_meV_per_atom": 3, "magnetic_order": "none"}, "notes_on_the_results": {"notes": ["Within 1.5 eV of the Fermi level the density of states, per eV and atom and averaged over about 0.1 eV, is highest (0.75) at the lower end of that range. Within 1.5 eV of the Fermi level it is lowest (0.23) at +0.95 eV."]}, "run_times": {"this_property": ["Our DFT code, r²SCAN single point with density of states (6 atoms, 567 k-points, 3,072-point k-mesh for the density of states): 23 s on 4 vCPUs (AMD EPYC)."]}}